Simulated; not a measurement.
{"formula": "C18H13ClN2O", "space_group": "P-1", "property": "refractive index and optical absorption", "method": {"name": "r²SCAN+rVV10 by independent particles, moved to HSE06's gap, without excitons, local fields, phonons or spin–orbit coupling", "program": "dft", "known_error": "In our tests on three crystals of molecules or rare-gas atoms the refractive index was 6 to 9% too high, partly because their relaxed cells are denser than the measured ones."}, "notes": ["Local fields, which are strong in a molecule or a molecular ion, would lower the index most along its bonds, and can halve the birefringence, though they hardly changed a carbonate's.", "The onsets rest on HSE06's gap, which is too narrow in such crystals, and leave out excitons, which lower a real edge and so take back much of that error, or reverse it. In our two tests, that gap lay 0.3 and 0.4 eV above the measured edge of absorption.", "Coordinates of k are in the reciprocal axes of the conventional cell."], "caution": "The crystal's structure or ground state is in some doubt; see the notes after the results.", "structure": {"cell": {"a": 3.765, "b": 11.486, "c": 16.423, "alpha": 86.15, "beta": 85.59, "gamma": 87.95}, "sites": [["C", "2i", 0.0304, 0.4121, 0.2348], ["C", "2i", 0.0346, 0.331, 0.095], ["C", "2i", 0.0416, 0.257, 0.9551], ["C", "2i", 0.0733, 0.9005, 0.1606], ["C", "2i", 0.1045, 0.201, 0.8146], ["C", "2i", 0.1243, 0.3387, 0.0136], ["C", "2i", 0.1419, 0.8457, 0.0224], ["C", "2i", 0.1504, 0.4197, 0.1452], ["C", "2i", 0.1547, 0.5073, 0.2771], ["C", "2i", 0.1614, 0.279, 0.8727], ["C", "2i", 0.1984, 0.9246, 0.0795], ["C", "2i", 0.2613, 0.6288, 0.587], ["C", "2i", 0.2732, 0.6999, 0.6534], ["C", "2i", 0.3133, 0.181, 0.5889], ["C", "2i", 0.3944, 0.6685, 0.5099], ["C", "2i", 0.4265, 0.8099, 0.6389], ["C", "2i", 0.443, 0.1511, 0.4388], ["C", "2i", 0.4566, 0.2211, 0.5047], ["H", "2i", 0.1236, 0.7381, 0.8744], ["H", "2i", 0.132, 0.2475, 0.6151], ["H", "2i", 0.1516, 0.5428, 0.5958], ["H", "2i", 0.2008, 0.2186, 0.7514], ["H", "2i", 0.1721, 0.0997, 0.5891], ["H", "2i", 0.2381, 0.8644, 0.9591], ["H", "2i", 0.2803, 0.4127, 0.9889], ["H", "2i", 0.3097, 0.3569, 0.8548], ["H", "2i", 0.337, 1.0044, 0.0623], ["H", "2i", 0.3233, 0.0662, 0.4484], ["H", "2i", 0.3841, 0.6136, 0.4588], ["H", "2i", 0.4358, 0.863, 0.6906], ["H", "2i", 0.5287, 0.1667, 0.63], ["O", "2i", 0.3447, 0.5001, 0.1197], ["N", "2i", 0.1513, 0.6748, 0.7339], ["N", "2i", 0.2614, 0.5835, 0.3099], ["Cl", "2i", 0.1432, 1.0012, 0.2315]], "relaxed_in": "r²SCAN+rVV10", "starting_structure": "a measured one from the Crystallography Open Database"}, "values": {"refractive_index_at_long_wavelengths": 1.97, "electronic_permittivity": 3.99, "refractive_index_at_589_nm": 2.35, "refractive_index_at_589_nm_by_polarisation": {"at 34° from a": 1.57, "at 33° from b": 2.39, "at 13° from c": 3.08}, "birefringence_at_long_wavelengths": 0.731, "birefringence_at_589_nm": 1.511, "abbe_number": null, "onset_of_direct_absorption_at_1_per_μm_eV": 2.14, "onset_above_band_gap_eV": 0.0, "onset_of_direct_absorption_at_10_per_μm_eV": 2.8, "direct_absorption_at_589_nm_per_μm": 0, "efficiency_of_an_ideal_solar_cell_0.5_μm_thick_by_direct_absorption_percent": 19.7}, "ground_state": {"method": "r²SCAN+rVV10", "program": "dft", "energy_above_hull_meV_per_atom": 294, "magnetic_order": "none"}, "notes_on_the_results": {"notes": ["Every transition is moved up by 0.61 eV, which makes the least direct gap 2.14 eV, as in HSE06. That is also its band gap.", "The transition across r²SCAN+rVV10's least direct gap, at the zone-boundary point k = (0, 0.5, 0.5), is weak: its Kane energy 2|p|²/m is 0.39 eV, as a mean over polarisations. The first transition at that point whose mean Kane energy is 1 eV or more lies 0.71 eV higher.", "Some polarisation reaches 1 per μm at 2.14 eV, and at 2.81 eV all of them do, a spread of 0.67 eV. The first polarisation lies at 15° from c and the last at 46° from a, 87° apart.", "Up to 9 eV, the mean ε₂, smoothed by 0.1 eV, has 6 peaks, of which the lowest in energy and the most prominent are 1.6 at 2.4 eV, 4.2 at 2.9 eV, 4.6 at 3.6 eV and 4.9 at 6.0 eV.", "The mean index rises by 0.0615 from 656 to 486 nm, for an Abbe number of 22.1, which doesn't count, since the crystal absorbs at or near those wavelengths.", "The mean indices, the absorption, its onsets and the efficiency are from n and k averaged over the three principal polarisations, whose permittivities are the eigenvalues of the complex tensor. The electronic permittivity is the mean of those eigenvalues in the static limit, and so needn't be the mean index squared.", "Sunlight (AM1.5G) offers 11.7 mA/cm² above the band gap of 2.14 eV, of which a film 500 nm thick on a mirror, with no reflection at its front, absorbs 11.6. With only the radiative loss of a perfect absorber with that gap, a film's efficiency would be 19.7%.", "The remaining notes are on the crystal's structure and ground state.", "Its volume ends 8% smaller than in the measured structure from which it began. The calculation leaves out thermal and zero-point expansion.", "In our tests on crystals of molecules, so narrow a gap in r²SCAN+rVV10 was typically 25 to 40% narrower than HSE06's, which may itself be too narrow."]}, "run_times": {"this_property": ["HSE06 single point with band energies (70 atoms, 12 k-points, bands at 4 k-points): 1.8 min on 32 vCPUs (Intel Xeon).", "r²SCAN+rVV10 single point with independent-particle optics (70 atoms, 28 k-points, 14-point k-mesh for the optics, 278 bands, k·p interpolation between the k-points): 47 s on 16 vCPUs (AMD EPYC).", "r²SCAN+rVV10 single point with independent-particle optics (70 atoms, 28 k-points, 1 k-point for the optics, 91 empty bands): 37 s on 16 vCPUs (AMD EPYC).", "Together these used 80 vCPU-minutes."]}}